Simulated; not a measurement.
{"series": "Ions by the loss of Me from RuMe(CO)ₙ, in the gas", "what_changes": "the number of CO ligands, n", "about": "These values are gathered from the members' own records, and the series may have further members that aren't given here. A pair of members is compared in the methods that have both. The methods disagree on it if two put it in opposite orders, each by more than any stated margin, and it's otherwise too close to tell if one is within that margin. Signs are counted likewise. A percentage is null where the mean size is within the margin. Agreement between methods doesn't show that they're right.", "quantities": [{"quantity": "the threshold at 0 K of dissociative attachment, with the electron on what is lost, in eV", "methods_and_checks": ["A threshold is the least energy that an electron has to bring for the parts at rest, with no barrier or resonance calculated, and a negative one means that the step gives out energy. Single points in PySCF, in a triple-zeta basis with diffuse functions (quadruple zeta for CCSD(T)), on ωB97X-D3(BJ) structures, with a shared spin–orbit shift and, unless the value is vertical, zero-point energy. A member may never have been made. Each ion has the lowest form that any start reached. Other isomers weren't searched for, and may lie lower. Thresholds of attachment aren't checked against measurements."], "members": [{"member": "e⁻ + RuMe → Ru + CH3⁻", "note": "One determinant may give only part of the spin–orbit lowering of the free Ru, so thresholds that produce it may be too high.", "ωB97M-V": 2.29, "PBE0-D3(BJ)": 2.3, "r²SCAN-D4": 2.36, "B2GP-PLYP-D3(BJ)": 2.27, "CCSD(T)": 2.18}, {"member": "e⁻ + RuMe(CO) → Ru(CO) + CH3⁻", "ωB97M-V": 2.23, "PBE0-D3(BJ)": 2.35, "r²SCAN-D4": 2.39, "B2GP-PLYP-D3(BJ)": 2.37, "CCSD(T)": 2.33}, {"member": "e⁻ + RuMe(CO)2 → Ru(CO)2 + CH3⁻", "ωB97M-V": 2.25, "PBE0-D3(BJ)": 2.31, "r²SCAN-D4": 2.27, "B2GP-PLYP-D3(BJ)": 2.02, "CCSD(T)": 2.03}], "agreement": {"margin": 0.05, "all methods": {"on_each_member's_sign": {"agree": 3, "disagree": 0}, "on_each_pair's_order": {"agree": 0, "disagree": 1, "too_close_to_tell": 2}}, "PBE0-D3(BJ) against ωB97M-V": {"on_each_member's_sign": {"agree": 3, "disagree": 0}, "on_each_pair's_order": {"agree": 0, "disagree": 0, "too_close_to_tell": 3}, "mean_difference": 0.0633, "mean_absolute_difference_as_percent_of_the_mean_size": 2.8, "mean_absolute_difference_in_changes_between_members_as_percent_of_their_mean_size": null}, "r²SCAN-D4 against ωB97M-V": {"on_each_member's_sign": {"agree": 3, "disagree": 0}, "on_each_pair's_order": {"agree": 0, "disagree": 0, "too_close_to_tell": 3}, "mean_difference": 0.0833, "mean_absolute_difference_as_percent_of_the_mean_size": 3.7, "mean_absolute_difference_in_changes_between_members_as_percent_of_their_mean_size": null}, "B2GP-PLYP-D3(BJ) against ωB97M-V": {"on_each_member's_sign": {"agree": 3, "disagree": 0}, "on_each_pair's_order": {"agree": 0, "disagree": 1, "too_close_to_tell": 2}, "mean_difference": -0.0367, "mean_absolute_difference_as_percent_of_the_mean_size": 5.8, "mean_absolute_difference_in_changes_between_members_as_percent_of_their_mean_size": null}, "CCSD(T) against ωB97M-V": {"on_each_member's_sign": {"agree": 3, "disagree": 0}, "on_each_pair's_order": {"agree": 0, "disagree": 1, "too_close_to_tell": 2}, "mean_difference": -0.0767, "mean_absolute_difference_as_percent_of_the_mean_size": 6.4, "mean_absolute_difference_in_changes_between_members_as_percent_of_their_mean_size": null}}}, {"quantity": "the threshold at 0 K of dissociative ionisation, in eV", "methods_and_checks": ["A threshold is the least energy that an electron has to bring for the parts at rest, with no barrier or resonance calculated, and a negative one means that the step gives out energy. Single points in PySCF, in a triple-zeta basis with diffuse functions (quadruple zeta for CCSD(T)), on ωB97X-D3(BJ) structures, with a shared spin–orbit shift and, unless the value is vertical, zero-point energy. A member may never have been made. Each ion has the lowest form that any start reached. Other isomers weren't searched for, and may lie lower. The check that follows covers only the members that are marked as within it. On 16 measured thresholds of dissociative ionisation (of halomethanes, three hydrides and three carbonyls), ωB97M-V is off by a mean of 0.25 eV (2.1%), which passes the limit of 3% that was set beforehand, as do its trends."], "members": [{"member": "e⁻ + RuMe → Ru⁺ + CH3 + 2 e⁻", "note": "One determinant may give only part of the spin–orbit lowering of the free Ru⁺, so thresholds that produce it may be too high.", "ωB97M-V": 9.23, "PBE0-D3(BJ)": 9.54, "r²SCAN-D4": 9.74, "B2GP-PLYP-D3(BJ)": 9.37, "CCSD(T)": 9.44}, {"member": "e⁻ + RuMe(CO) → Ru(CO)⁺ + CH3 + 2 e⁻", "note": "CCSD(T) is unsure, since its triples move it by 0.65 eV for this value.", "ωB97M-V": 9.68, "PBE0-D3(BJ)": 9.87, "r²SCAN-D4": 10.06, "B2GP-PLYP-D3(BJ)": 10.0, "CCSD(T)": 9.91}, {"member": "e⁻ + RuMe(CO)2 → Ru(CO)2⁺ + CH3 + 2 e⁻", "ωB97M-V": 9.51, "PBE0-D3(BJ)": 9.68, "r²SCAN-D4": 9.74, "B2GP-PLYP-D3(BJ)": 9.79, "CCSD(T)": 9.71}], "agreement": {"margin": 0.05, "all methods": {"on_each_member's_sign": {"agree": 3, "disagree": 0}, "on_each_pair's_order": {"agree": 2, "disagree": 0, "too_close_to_tell": 1}}, "PBE0-D3(BJ) against ωB97M-V": {"on_each_member's_sign": {"agree": 3, "disagree": 0}, "on_each_pair's_order": {"agree": 3, "disagree": 0}, "mean_difference": 0.223, "mean_absolute_difference_as_percent_of_the_mean_size": 2.4, "mean_absolute_difference_in_changes_between_members_as_percent_of_their_mean_size": 31.1}, "r²SCAN-D4 against ωB97M-V": {"on_each_member's_sign": {"agree": 3, "disagree": 0}, "on_each_pair's_order": {"agree": 2, "disagree": 0, "too_close_to_tell": 1}, "mean_difference": 0.373, "mean_absolute_difference_as_percent_of_the_mean_size": 3.9, "mean_absolute_difference_in_changes_between_members_as_percent_of_their_mean_size": 62.2}, "B2GP-PLYP-D3(BJ) against ωB97M-V": {"on_each_member's_sign": {"agree": 3, "disagree": 0}, "on_each_pair's_order": {"agree": 3, "disagree": 0}, "mean_difference": 0.247, "mean_absolute_difference_as_percent_of_the_mean_size": 2.6, "mean_absolute_difference_in_changes_between_members_as_percent_of_their_mean_size": 40.0}, "CCSD(T) against ωB97M-V": {"on_each_member's_sign": {"agree": 3, "disagree": 0}, "on_each_pair's_order": {"agree": 3, "disagree": 0}, "mean_difference": 0.213, "mean_absolute_difference_as_percent_of_the_mean_size": 2.3, "mean_absolute_difference_in_changes_between_members_as_percent_of_their_mean_size": 6.7}}}, {"quantity": "the threshold at 0 K of dissociative attachment, with the electron on what remains, in eV", "methods_and_checks": ["A threshold is the least energy that an electron has to bring for the parts at rest, with no barrier or resonance calculated, and a negative one means that the step gives out energy. Single points in PySCF, in a triple-zeta basis with diffuse functions (quadruple zeta for CCSD(T)), on ωB97X-D3(BJ) structures, with a shared spin–orbit shift and, unless the value is vertical, zero-point energy. A member may never have been made. Each ion has the lowest form that any start reached. Other isomers weren't searched for, and may lie lower. Thresholds of attachment aren't checked against measurements."], "members": [{"member": "e⁻ + RuMe → Ru⁻ + CH3", "note": "One determinant may give only part of the spin–orbit lowering of the free Ru⁻, so thresholds that produce it may be too high.", "ωB97M-V": 1.4, "PBE0-D3(BJ)": 1.45, "r²SCAN-D4": 1.39, "B2GP-PLYP-D3(BJ)": 1.36, "CCSD(T)": 1.2}, {"member": "e⁻ + RuMe(CO) → Ru(CO)⁻ + CH3", "note": "In the reference determinant of CCSD(T), Ru(CO)⁻ is a mixture of spins (⟨S²⟩ is 1.14, against 0.75 for a pure doublet), which makes CCSD(T) and B2GP-PLYP-D3(BJ) less sure.", "ωB97M-V": 1.37, "PBE0-D3(BJ)": 1.25, "r²SCAN-D4": 1.06, "B2GP-PLYP-D3(BJ)": 1.25, "CCSD(T)": 1.05}, {"member": "e⁻ + RuMe(CO)2 → Ru(CO)2⁻ + CH3", "note": "ωB97M-V is 0.36 eV from CCSD(T) for this value, so the main value is unsure.", "ωB97M-V": 1.12, "PBE0-D3(BJ)": 0.86, "r²SCAN-D4": 0.64, "B2GP-PLYP-D3(BJ)": 0.59, "CCSD(T)": 0.76}], "agreement": {"margin": 0.05, "all methods": {"on_each_member's_sign": {"agree": 3, "disagree": 0}, "on_each_pair's_order": {"agree": 2, "disagree": 0, "too_close_to_tell": 1}}, "PBE0-D3(BJ) against ωB97M-V": {"on_each_member's_sign": {"agree": 3, "disagree": 0}, "on_each_pair's_order": {"agree": 2, "disagree": 0, "too_close_to_tell": 1}, "mean_difference": -0.11, "mean_absolute_difference_as_percent_of_the_mean_size": 11.1, "mean_absolute_difference_in_changes_between_members_as_percent_of_their_mean_size": 110.7}, "r²SCAN-D4 against ωB97M-V": {"on_each_member's_sign": {"agree": 3, "disagree": 0}, "on_each_pair's_order": {"agree": 2, "disagree": 0, "too_close_to_tell": 1}, "mean_difference": -0.267, "mean_absolute_difference_as_percent_of_the_mean_size": 20.6, "mean_absolute_difference_in_changes_between_members_as_percent_of_their_mean_size": 167.9}, "B2GP-PLYP-D3(BJ) against ωB97M-V": {"on_each_member's_sign": {"agree": 3, "disagree": 0}, "on_each_pair's_order": {"agree": 2, "disagree": 0, "too_close_to_tell": 1}, "mean_difference": -0.23, "mean_absolute_difference_as_percent_of_the_mean_size": 17.7, "mean_absolute_difference_in_changes_between_members_as_percent_of_their_mean_size": 175.0}, "CCSD(T) against ωB97M-V": {"on_each_member's_sign": {"agree": 3, "disagree": 0}, "on_each_pair's_order": {"agree": 2, "disagree": 0, "too_close_to_tell": 1}, "mean_difference": -0.293, "mean_absolute_difference_as_percent_of_the_mean_size": 22.6, "mean_absolute_difference_in_changes_between_members_as_percent_of_their_mean_size": 57.1}}}]}